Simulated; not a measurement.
{"formula": "ScCuZn", "space_group": "P-6m2", "property": "optical response and colour of a metal", "method": {"name": "r²SCAN", "program": "dft", "known_error": "In our tests on 21 metals, its reflectance near 633 nm missed the measured one by 4 percentage points in the median, but by 19 to 28 in copper, TiN and AuAl₂, and in an earlier test by 38 in VN."}, "notes": ["The spectrum is that of independent particles, without local fields or spin–orbit coupling. The free electrons' damping isn't calculated, but taken as 0.1 eV. The transitions between bands are smeared by 0.1 eV, and their lifetimes, which would smooth peaks and dips, are left out.", "A reflectance is a flat surface's at normal incidence, and the colour is that of its mirror reflection in daylight. They and ε are means over polarisations. The film is free-standing and has that mean ε, and the sunlight is AM1.5G. The sphere is far smaller than the wavelength, and a value for a range is a mean over photon energy.", "r²SCAN puts the filled d bands of Cu too high, so any transitions from them begin too low, in a true metal by some tenths of an eV.", "The lowest plasmon is taken as the first energy at which ε₁ rises through zero with an ε₂ under 2, or under 5 if that zero is sharp. The strongest peak of energy loss can lie far higher. Over 8 eV ε₁ often grazes zero, so the plasmon can be many eV wide, and another zero could have counted. Its energy hasn't been tested against measurement."], "values": {"unscreened_plasma_energy_of_free_electrons_eV": 4.79, "least_unscreened_plasma_energy_over_polarisations_eV": 4.36, "polarisation_of_plasmon_and_onset": "along c", "lowest_plasmon_eV": 12.9, "interband_onset_eV": null, "reflectance_percent": {"450 nm": 48, "550 nm": 51, "633 nm": 69, "650 nm": 71}, "permittivity_at_633_nm": {"ε1": -11, "ε2": 9.8}, "interband_ε2": {"0.5 eV": 106, "0.75 eV": 69, "1 eV": 29, "1.25 eV": 18, "1.5 eV": 22, "2 eV": 9.0, "3 eV": 7.1, "5 eV": 9.9}, "plasmonic_quality_−ε1/ε2_at_633_nm": 1.1, "colour_CIELAB": {"L*": 79, "a*": 9, "b*": 7, "C*": 12}, "sunlight_absorbed_by_an_opaque_piece_percent": 34, "daylight_through_a_10_nm_film_percent": 41, "width_of_hyperbolic_range_eV": 0.0, "absorption_of_a_small_sphere_in_water_um2_per_um3": {"400 to 700 nm": 27, "700 to 1350 nm": 4.7}, "mean_interband_ε2_from_800_to_2500_nm": 44}, "structure": {"cell": {"a": 4.264, "c": 3.08}, "sites": [["Sc", "1a", 0, 0, 0], ["Cu", "1d", "1/3", "2/3", 0.5], ["Zn", "1f", "2/3", "1/3", 0.5]], "relaxed_in": "r²SCAN", "starting_structure": "a calculated one from the Alexandria database"}, "ground_state": {"method": "r²SCAN", "program": "dft", "energy_above_hull_meV_per_atom": 34, "magnetic_order": "none"}, "notes_on_the_results": {"notes": ["The free electrons' plasma energy is 4.79 eV (4.4 across c and 5.6 along c). The plasmon is given for light polarised along c, where the crystal conducts best. That polarisation's ε₁ first rises through zero at 4.74 eV, but with an ε₂ of 5.8 that is too damped to count as a plasmon. The lowest zero that is sharp, or has little loss, is the plasmon at 12.90 eV. By axis, the lowest plasmons are: 4.17 eV (a zero at 2.92 eV is too damped) across c and none under 8 eV (a zero at 4.74 eV is too damped) along c.", "Up to 8 eV, the mean ε₂ of the transitions between bands has local peaks of 107 at 0.5 eV, 9.0 at 3.6 eV and 11 at 5.2 eV. For light polarised along c, the ε₂ of the transitions between bands is already over 1 at 0.3 eV, the lowest energy that is looked at, so no onset is given. A clear window, in which it stays under 1 just above the plasmon, is looked for only where the plasmon lies under 5 eV.", "At 633 nm, by axis, ε is −7.7 + 7.4i across c and −17 + 14i along c. Depending on the polarisation, it reflects 65% across c and 75% along c, a contrast of 10 points.", "Between 0.5 and 5 eV, a small sphere of it in water absorbs with its most prominent peak at 4.12 eV, where its cross-section for each volume is 65 μm² per μm³ and ε is −2.5 + 6.5i for the polarisation that absorbs most. The sphere's plasmon needs ε₁ near −3.5 and a small ε₂.", "From 2.92 eV to 3.65 eV, ε₁ is negative for one polarisation and positive for another, and that is the widest of several such stretches. But to count as hyperbolic it has to be larger in size than ε₂ in both, and no such range is 0.05 eV wide. Within that stretch it comes nearest at 3.48 eV, where ε is 1.6 + 8.6i across c and −1.6 + 7.7i along c.", "The remaining notes are on the crystal's structure and ground state.", "The crystal lies 34 meV per atom above another structure of this formula, one from OQMD in space group P-62m."]}, "run_times": {"this_property": ["r²SCAN single point with independent-particle optics (3 atoms, 1,400 k-points, 44 bands, k·p interpolation between the k-points): 50 s on 4 vCPUs (Intel Xeon)."]}}